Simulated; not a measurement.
{"formula": "C24H22O12P4Rb2", "space_group": "P-1", "property": "refractive index and optical absorption", "method": {"name": "r²SCAN+rVV10 by independent particles, moved to HSE06's gap, without excitons, local fields, phonons or spin–orbit coupling", "program": "dft", "known_error": "In our tests on 54 crystals with direct gaps over 1.2 eV, it missed the refractive index measured below the gap by 3% on average, while Abbe numbers were about a quarter too high, and absorption near the edge was often only half the measured."}, "notes": ["Local fields, which are strong in a molecule or a molecular ion, would lower the index most along its bonds, and can halve the birefringence, though they hardly changed a carbonate's.", "The onsets share the error of HSE06's gap. In our tests on 150 semiconductors to which it gave 1 to 4 eV, HSE06 missed the measured gap by 0.3 eV on average, and was up to about 1 eV too narrow in ionic ones.", "Coordinates of k are in the reciprocal axes of the conventional cell.", "The remaining notes are on the crystal's structure and ground state.", "The gap in r²SCAN+rVV10 is typically 20 to 30% too narrow, by our tests."], "structure": {"cell": {"a": 5.887, "b": 7.544, "c": 15.11, "alpha": 102.46, "beta": 93.81, "gamma": 93.28}, "sites": [["Rb", "2i", 0.2193, 0.2278, 0.486], ["H", "2i", -0.0378, 0.5402, 0.3561], ["H", "2i", 0.033, 0.4721, 0.1792], ["H", "2i", 0.1136, 0.0267, 0.2672], ["H", "2i", 0.1346, 0.3814, 0.0238], ["H", "2i", 0.2407, 0.928, 0.1169], ["H", "2i", 0.217, 0.3092, 0.9004], ["H", "2i", 0.3173, 0.2232, 0.7457], ["H", "2i", 0.3451, 0.8558, 0.9972], ["H", "2i", 0.4045, 1.0085, 0.617], ["H", "2i", 0.4738, 0.7607, 0.8453], ["H", "2i", 0.4318, 0.4341, 0.3628], ["C", "2i", 0.0108, 0.0518, 0.2094], ["C", "2i", 0.04, 0.9717, 0.954], ["C", "2i", 0.0838, 0.9964, 0.1231], ["C", "2i", 0.1905, 0.8595, 0.778], ["C", "2i", 0.198, 0.5203, 0.162], ["C", "2i", 0.2423, 0.8834, 0.9403], ["C", "2i", 0.2568, 0.4692, 0.0731], ["C", "2i", 0.3167, 0.8285, 0.854], ["C", "2i", 0.349, 0.6324, 0.2287], ["C", "2i", 0.3821, 0.3595, 0.8848], ["C", "2i", 0.4397, 0.3087, 0.796], ["C", "2i", 0.4682, 0.5277, 0.0474], ["P", "2i", 0.2769, 0.775, 0.6661], ["P", "2i", 0.2819, 0.6985, 0.3447], ["O", "2i", 0.0179, 0.668, 0.3453], ["O", "2i", 0.1094, 0.6207, 0.6162], ["O", "2i", 0.2536, 0.9331, 0.6128], ["O", "2i", 0.3617, 0.8934, 0.3849], ["O", "2i", 0.3981, 0.5716, 0.3993], ["O", "2i", 0.4752, 0.2681, 0.3258]], "relaxed_in": "r²SCAN+rVV10", "starting_structure": "a measured one from the Crystallography Open Database"}, "values": {"refractive_index_at_long_wavelengths": 1.8, "electronic_permittivity": 3.26, "refractive_index_at_589_nm": 1.87, "refractive_index_at_589_nm_by_polarisation": {"at 6° from b": 1.66, "at 21° from a": 1.8, "at 24° from c": 2.12}, "birefringence_at_long_wavelengths": 0.359, "birefringence_at_589_nm": 0.456, "abbe_number": 15, "onset_of_direct_absorption_at_1_per_μm_eV": 3.9, "onset_above_band_gap_eV": 0.02, "onset_of_direct_absorption_at_10_per_μm_eV": 3.98, "direct_absorption_at_589_nm_per_μm": 0, "efficiency_of_an_ideal_solar_cell_0.5_μm_thick_by_direct_absorption_percent": 0.1}, "ground_state": {"method": "r²SCAN+rVV10", "program": "dft", "energy_above_hull_meV_per_atom": 110, "magnetic_order": "none"}, "notes_on_the_results": {"notes": ["Every transition is moved up by 0.67 eV, which makes the least direct gap 3.90 eV, as in HSE06. That is also its band gap, to within 0.02 eV.", "The transition across r²SCAN+rVV10's least direct gap, at the zone-boundary point k = (0.5, −0.5, 0), is weak: its Kane energy 2|p|²/m is 0.04 eV, as a mean over polarisations. The first transition at that point whose mean Kane energy is 1 eV or more lies 0.13 eV higher. But absorption is strong just above that gap, so the transition across the least direct gap doesn't describe the edge.", "Some polarisation reaches 1 per μm at 3.90 eV, and each has done so by 4.07 eV. But they don't all reach it at once until 4.68 eV.", "Up to 11 eV, the mean ε₂, smoothed, has peaks of 5.7 at 4.2 eV, 1.7 at 4.9 eV, 4.2 at 5.7 eV and 2.6 at 6.6 eV."]}, "run_times": {"this_property": ["HSE06 single point with band energies (64 atoms, 8 k-points, bands at 5 k-points): 35 s on 32 vCPUs (AMD EPYC).", "r²SCAN+rVV10 single point with independent-particle optics, 2 runs (64 atoms, 30 k-points): 37 s (1 k-point for the optics, 90 empty bands) and 12 min (157 empty bands) on 16 vCPUs (AMD EPYC).", "Together these used 3.5 vCPU-hours."]}}